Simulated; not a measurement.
{"title": "On amorphous AlOF, one Al atom takes 2 CH₃ in exchange for the surface's halide", "sort": "ligand exchange", "process": "A model of a step in thermal atomic layer etching. Materials and reagents are varied systematically, so this pair needn't be a known or workable etch.", "surface": "amorphous AlOF. The reacting atom is one of the top Al atoms, chosen for its bonds to F. As prepared it has 4 F and 2 O as neighbours, of which 1 F is terminal. But the starting surface here is a rebuilt form that a search found, 0.21 eV below the prepared one in r²SCAN+rVV10, in which the Al atom has 4 F and 2 O as neighbours. An O and an F have also traded sites about 5 Å from that atom, which gives 0.05 eV of that gain.", "notation": "Each energy is that of its equation's right side less the left, so it's negative where energy is released. What isn't in square brackets is a gas.", "series": [{"series": "On fluorides and fluorinated surfaces, a metal atom takes 2 CH₃ in exchange for the surface's halide", "what_changes": "the surface", "here": "amorphous AlOF"}, {"series": "On amorphous AlOF, one Al atom takes 2 of an anionic ligand in exchange for the surface's halide", "what_changes": "the ligand", "here": "CH₃"}, {"series": "On amorphous AlOF, one Al atom takes one CH₃ after another", "what_changes": "their number", "here": 2}], "method": {"slab": "The slab is the lowest of 16 melts that were quenched within about 25 ps by the learned potential PET-MAD with D3(BJ). Both its sides were relaxed in r²SCAN+rVV10 before its lowest atoms were held. For this record DFT relaxed all but the 50 held atoms of the slab's 108 (Al₃₆O₃₆F₃₆), in a periodic cell of 11.80 by 11.80 Å at 90° (1.39 nm²) that is 30 Å high.", "dft": "Plane-wave PAW DFT in our DFT code, with a cutoff of 570 eV (around which the plane waves fade out), the Γ point alone, Gaussian smearing of 0.02 eV and a dipole correction. Each gas is one molecule in a box, at the same cutoff. Structures were converged on r²SCAN+rVV10's own forces, to 0.03 eV/Å unless a doubt says otherwise, by our optimiser, in which a learned potential only chooses the next point. Each energy is then a single point with a search for lower electronic states, magnetic ones included. The values in HSE06-D3(BJ), rev-vdW-DF2, RPBE and ωB97M-V are such single points on r²SCAN+rVV10's structures, and not those methods' own minima or saddles. RPBE has no dispersion term, so can put a state that dispersion binds, as it does a large adsorbed molecule, far too high.", "search": "Each changed surface was searched with the potential PET-MAD-S 1.6, learned from r²SCAN without spin, with D3(BJ) added, in 432 to 672 relaxations from random starts, short hot dynamics, ligands placed anew and hops of anions. Only forms in which every ligand is whole and bonded to the reacting atom, and no other metal atom has moved by over 1.6 Å, were counted. Those counts include a deeper search, from new starts and with more moves of anions, for the starting surface, the surface with 1 CH₃ on its Al atom and 1 F fewer, the surface with 2 CH₃ on its Al atom and 2 F fewer and the surface without its Al atom and 3 F. The prepared surface stays the start unless DFT puts another form over 0.1 eV lower. A further search began from a form of the state before that DFT had relaxed. The vacancy was also searched without the limit on moves. More starts were then made from these states' forms and their relatives' (with other ligands, or more or fewer, on this slab or a like one), and most were first relaxed and ranked with a second learned potential. Such a start led DFT to the given form of [the starting surface], [the surface with 1 CH₃ on its Al atom and 1 F fewer], [the surface with 2 CH₃ on its Al atom and 2 F fewer], [the surface without its Al atom and 3 F] and [the surface without its Al atom and 3 F, with its other metal atoms free to change sites]. This record's counts and times leave out that ranking, and the starts that weren't kept. Molecules' shapes and spins were searched with the learned potential OrbMol-v2. DFT relaxed the lowest one or few of each, and its own lowest is given. A lower form may exist."}, "known_errors": ["This sort missed our check against the temperatures at which chlorosilanes and TiCl₄ begin to etch fluoride powders, which tests only an order. Over 17 cases, the energy of an atom's whole removal from one flat face in r²SCAN+rVV10 put 28 of 38 like pairs (74%) in the measured order, where the mark was 75% and chance gives 50%. Those cases rest on seven slabs, and no other ligand or sort of surface was tested.", "A search with twice the effort and another seed led DFT to a form of one of the changed surfaces over 0.1 eV lower in 11 of 46 repeated cases (by up to 1.33 eV). Those repeats were made without any deeper search. On halides, slabs with 1.5 to 2.1 times the atoms changed 12 cases' energies by 0.076 eV on average (2.1% of their mean size), and by at most 0.22. VASP, on the same structures and where it found the same total moments, changed 26 cases' energies by 0.035 eV on average (1.3% of their mean size), and by at most 0.18. A finer k-mesh changed 24 cases' energies by 0.007 eV on average (0.2% of their mean size), and by at most 0.08.", "With two or more ligands on the atom, one search alone can miss a far lower form. ", "Molecules and crystals passed our check of the changes between like cases, against measured or tabulated enthalpies, which include the vibrations that these energies lack. r²SCAN+rVV10's mean errors, with their shares of the enthalpies' mean size, were 0.17 eV (5%) for 19 sublimations of halides, 0.10 eV (9%) for 13 gaseous dimers and adducts, 0.31 eV (33%) for 9 gas reactions that each exchange two to four F for Cl (half of it from InF₃ alone) and 0.33 eV (35%) for 4 reactions that form gaseous acetylacetonates. In the first two groups its values mostly lie above the enthalpies. On r²SCAN+rVV10's structures the four shares were 4, 8, 50 and 52% in HSE06-D3(BJ); 11, 10, 39 and 46% in rev-vdW-DF2; 43, 42, 41 and 53% in RPBE; 4, 5, 35 and 24% in ωB97M-V.", "Energies are electronic ones, extrapolated to no smearing, with no zero-point, thermal or entropy terms and no spin–orbit coupling. They hold for this slab and coverage, and the slab's size wasn't varied for this case.", "These are differences between minima. No barrier was calculated, nor any decomposition of the ligands, and each gas is the one written molecule, though some would condense or form larger ones."], "doubts": ["An amorphous surface has many unlike sites, and this is one site of one small model."], "values": [{"quantity": "energy to take up the last ligand from its acid", "definition": "[the surface with 1 CH₃ on its Al atom and 1 F fewer] + CH₄ → [the surface with 2 CH₃ on its Al atom and 2 F fewer] + HF", "eV": {"r²SCAN+rVV10": 2.88, "HSE06-D3(BJ)": 2.65, "rev-vdW-DF2": 2.77, "RPBE": 2.92, "ωB97M-V": 2.8}, "agreement": "The 4 methods with dispersion agree on the sign, and span 0.23 eV, or 8% of r²SCAN+rVV10's value. RPBE, without dispersion, has the same sign as r²SCAN+rVV10."}, {"quantity": "energy for the atom to leave with its ligands", "definition": "[the surface with 2 CH₃ on its Al atom and 2 F fewer] → [the surface without its Al atom and 3 F] + AlF(CH₃)₂", "eV": {"r²SCAN+rVV10": 4.35, "HSE06-D3(BJ)": 4.18, "rev-vdW-DF2": 3.44, "RPBE": 1.28, "ωB97M-V": 4.26}, "agreement": "The 4 methods with dispersion agree on the sign, and span 0.91 eV, or 21% of r²SCAN+rVV10's value. RPBE, without dispersion, has the same sign as r²SCAN+rVV10."}, {"quantity": "energy for the atom to leave as its plain halide", "definition": "[the starting surface] → [the surface without its Al atom and 3 F] + AlF₃", "eV": {"r²SCAN+rVV10": 5.57, "HSE06-D3(BJ)": 5.24, "rev-vdW-DF2": 4.59, "RPBE": 2.79, "ωB97M-V": 5.41}, "agreement": "The 4 methods with dispersion agree on the sign, and span 0.98 eV, or 18% of r²SCAN+rVV10's value. RPBE, without dispersion, has the same sign as r²SCAN+rVV10."}, {"quantity": "energy of the whole removal from this site", "definition": "[the starting surface] + 2 CH₄ → [the surface without its Al atom and 3 F] + AlF(CH₃)₂ + 2 HF", "eV": {"r²SCAN+rVV10": 9.37, "HSE06-D3(BJ)": 8.77, "rev-vdW-DF2": 8.22, "RPBE": 6.34, "ωB97M-V": 9.08}, "agreement": "The 4 methods with dispersion agree on the sign, and span 1.15 eV, or 12% of r²SCAN+rVV10's value. RPBE, without dispersion, has the same sign as r²SCAN+rVV10."}, {"quantity": "energy of the vacancy's healing", "definition": "[the surface without its Al atom and 3 F] → [the surface without its Al atom and 3 F, with its other metal atoms free to change sites]", "eV": {"HSE06-D3(BJ)": -0.72, "rev-vdW-DF2": -0.57, "RPBE": -0.14, "ωB97M-V": -0.73}}, {"quantity": "dimerisation energy of the product", "definition": "2 AlF(CH₃)₂ → (AlF(CH₃)₂)₂", "eV": {"r²SCAN+rVV10": -2.06, "HSE06-D3(BJ)": -1.92, "rev-vdW-DF2": -1.77, "RPBE": -1.4, "ωB97M-V": -1.95}, "agreement": "The 4 methods with dispersion agree on the sign, and span 0.29 eV, or 14% of r²SCAN+rVV10's value. RPBE, without dispersion, has the same sign as r²SCAN+rVV10."}, {"quantity": "energy to take up the last ligand from another reagent", "definition": "[the surface with 1 CH₃ on its Al atom and 1 F fewer] + Al(CH₃)₃ → [the surface with 2 CH₃ on its Al atom and 2 F fewer] + AlF(CH₃)₂", "eV": {"r²SCAN+rVV10": 0.71, "HSE06-D3(BJ)": 0.61, "rev-vdW-DF2": 0.67, "RPBE": 0.86, "ωB97M-V": 0.69}, "agreement": "The 4 methods with dispersion agree on the sign, and span 0.10 eV, or 14% of r²SCAN+rVV10's value. RPBE, without dispersion, has the same sign as r²SCAN+rVV10."}, {"quantity": "energy of the whole removal from this site by that reagent", "definition": "[the starting surface] + 2 Al(CH₃)₃ → [the surface without its Al atom and 3 F] + 3 AlF(CH₃)₂", "eV": {"r²SCAN+rVV10": 5.03, "HSE06-D3(BJ)": 4.7, "rev-vdW-DF2": 4.01, "RPBE": 2.22, "ωB97M-V": 4.85}, "agreement": "The 4 methods with dispersion agree on the sign, and span 1.02 eV, or 20% of r²SCAN+rVV10's value. RPBE, without dispersion, has the same sign as r²SCAN+rVV10."}], "notes": ["In the search for the surface with 2 CH₃ on its Al atom and 2 F fewer, the learned potential met a form 0.44 eV below the given one, in which a ligand was no longer bonded to the reacting atom, and which DFT didn't calculate. That form was passed over, so the state may be metastable.", "Around the vacancy, 1 of the surface's own O has changed site. That state's energy includes this, on which the methods can differ much.", "The energies of leaving and removal are to the vacancy at the atom's own site. Adding the energy of healing gives them once its neighbours have moved."], "states": {"about": "All of these are r²SCAN+rVV10's, unless a key names another method. An atom's number is its place in the cell, and a bonded neighbour is any atom within about 1.3 times the sum of the covalent radii. A slab's gap and edges are those of the whole thin slab at its k-points, surface states and underside included, so they aren't the material's own. Where a molecule has no bound empty level, its LUMO is a state of its box. The dipole is the whole cell's, and is positive where its positive end is on top. Numbers differ from state to state. Positions are those of the reacting atom, its ligands and their bonded neighbours, or of the atoms around a vacancy, with the vacuum along +z.", "each": [{"state": "the starting surface", "formula": "Al₃₆O₃₆F₃₆", "other_starts_relaxed_by_dft_lie_higher_by_eV": [0.05, 0.17, 0.21], "bonded_neighbours_Å": {"Al1": "F51 1.67, F59 1.93, F38 1.97, F57 2.10, O92 1.83, O83 1.92"}, "bonds_that_tie_it_to_the_surface_Å": {"Al1": [1.83, 1.92, 1.93, 1.97, 2.1]}, "bader_charges_e": {"Al1": 2.63}, "gap_eV": {"r²SCAN+rVV10": 4.72, "HSE06-D3(BJ)": 5.81}, "band_edges_from_the_vacuum_eV": {"r²SCAN+rVV10": {"highest_filled": -8.17, "lowest_empty": -3.46}, "HSE06-D3(BJ)": {"highest_filled": -9.03, "lowest_empty": -3.23}}, "dipole_e_Å": -0.18, "positions_Å": "Al1 8.30 4.44 13.32; F38 10.25 4.76 13.24; F51 8.59 3.05 14.20; F57 8.59 6.01 14.68; F59 6.50 4.71 13.95; O83 7.48 3.70 11.75; O92 8.21 5.95 12.31"}, {"state": "the surface with 1 CH₃ on its Al atom and 1 F fewer", "formula": "Al₃₆CH₃O₃₆F₃₅", "other_starts_relaxed_by_dft_lie_higher_by_eV": [0.11, 0.11, 0.11, 0.43, 0.85, 0.88, 0.88], "bonded_neighbours_Å": {"Al1": "O91 1.83, O82 1.87, C108 1.94, F58 1.96, F38 2.07"}, "bonds_that_tie_it_to_the_surface_Å": {"Al1": [1.83, 1.87, 1.96, 2.07]}, "ligands'_bonds_to_metal_atoms_Å": ["CH₃: C108–Al1 1.94"], "rise_from_its_starting_place_Å": -0.04, "bader_charges_e": {"Al1": 2.54, "C108": -0.7, "sum over the ligands": -0.73}, "gap_eV": {"r²SCAN+rVV10": 4.74, "HSE06-D3(BJ)": 5.83}, "dipole_e_Å": -0.12}, {"state": "the surface with 2 CH₃ on its Al atom and 2 F fewer", "formula": "Al₃₆C₂H₆O₃₆F₃₄", "other_starts_relaxed_by_dft_lie_higher_by_eV": [0.23, 0.23, 0.23, 0.23, 0.42, 0.42], "bonded_neighbours_Å": {"Al1": "O90 1.80, O81 1.81, C111 1.93, C107 2.17"}, "bonds_that_tie_it_to_the_surface_Å": {"Al1": [1.8, 1.81]}, "ligands'_bonds_to_metal_atoms_Å": ["CH₃: C107–Al1 2.17, C107–Al21 2.04", "CH₃: C111–Al1 1.93"], "rise_from_its_starting_place_Å": -0.04, "bader_charges_e": {"Al1": 2.48, "C107": -1.0, "C111": -0.72, "sum over the ligands": -1.52}, "gap_eV": {"r²SCAN+rVV10": 4.82, "HSE06-D3(BJ)": 5.92}, "band_edges_from_the_vacuum_eV": {"r²SCAN+rVV10": {"highest_filled": -8.02, "lowest_empty": -3.2}, "HSE06-D3(BJ)": {"highest_filled": -8.88, "lowest_empty": -2.96}}, "dipole_e_Å": -0.04, "positions_Å": "Al1 8.09 4.29 13.28; Al21 5.48 5.96 13.48; O81 7.32 3.68 11.75; O90 8.25 5.85 12.40; C107 6.42 4.57 14.64; H108 7.30 4.70 15.28; H109 5.67 4.97 15.34; H110 6.15 3.51 14.58; C111 9.16 3.07 14.32; H112 10.03 2.73 13.76; H113 9.54 3.60 15.20; H114 8.61 2.20 14.68"}, {"state": "CH₄", "formula": "CH₄", "bonded_neighbours_Å": {"H1": "C2 1.09"}, "bader_charges_e": {"H1": -0.01, "C2": 0.02}}, {"state": "HF", "formula": "HF", "bonded_neighbours_Å": {"H1": "F2 0.92"}, "bader_charges_e": {"H1": 0.72, "F2": -0.72}}, {"state": "the surface without its Al atom and 3 F", "formula": "Al₃₅O₃₆F₃₃", "other_starts_relaxed_by_dft_lie_higher_by_eV": [0.07, 0.2, 0.29, 0.48], "bonded_neighbours_Å": {"F53": "Al2 1.87, Al7 2.02, Al22 2.11", "F55": "Al20 1.65", "O79": "Al6 1.68, Al22 1.73", "F37": "Al30 1.81, Al2 2.04", "Al22": "O79 1.73, O78 1.76, O81 1.82, O70 1.88, F53 2.11", "Al2": "O77 1.79, O100 1.83, O98 1.85, F53 1.87, F37 2.04", "Al30": "O94 1.76, O83 1.76, F37 1.81, F41 1.97, F54 2.11", "Al7": "O77 1.74, O97 1.76, O70 1.77, O83 1.82, F53 2.02"}, "gap_eV": {"r²SCAN+rVV10": 4.29, "HSE06-D3(BJ)": 5.41}, "dipole_e_Å": -0.19, "positions_Å": "Al2 20.20 7.27 13.61; Al7 21.09 7.03 10.95; Al22 18.78 5.18 10.91; Al30 23.31 5.81 12.74; F37 21.96 6.26 13.87; F53 20.14 5.91 12.34; F55 18.23 4.63 14.16; O79 19.24 3.65 11.57"}, {"state": "AlF(CH₃)₂", "formula": "AlC₂H₆F", "bonded_neighbours_Å": {"Al1": "F2 1.66, C3 1.94, C7 1.94"}, "bader_charges_e": {"Al1": 2.41, "F2": -0.89, "C3": -0.77, "C7": -0.77}, "homo_lumo_gap_eV": {"r²SCAN+rVV10": 6.17, "HSE06-D3(BJ)": 6.69}, "positions_Å": "Al1 7.69 8.37 7.83; F2 7.63 8.14 6.19; C3 7.20 6.86 8.94; H4 6.62 7.17 9.82; H5 6.61 6.12 8.40; H6 8.09 6.36 9.32; C7 8.29 10.10 8.44; H8 7.84 10.39 9.40; H9 9.38 10.09 8.60; H10 8.09 10.89 7.72"}, {"state": "AlF₃", "formula": "AlF₃", "bonded_neighbours_Å": {"Al1": "F4 1.63, F3 1.63, F2 1.63"}, "bader_charges_e": {"Al1": 2.6, "F4": -0.87}}, {"state": "the surface without its Al atom and 3 F, with its other metal atoms free to change sites", "formula": "Al₃₅O₃₆F₃₃", "other_starts_relaxed_by_dft_lie_higher_by_eV": [0.17, 0.2, 0.35, 0.63, 0.95, 1.04], "bonded_neighbours_Å": {"Al34": "F50 1.65, O79 1.75, O88 1.78, O98 1.83", "F50": "Al34 1.65", "O88": "Al34 1.78, Al7 1.92, Al2 2.00, Al22 2.03", "O79": "Al34 1.75, Al6 1.76, Al22 1.91", "Al2": "O77 1.76, O98 1.86, O88 2.00, F54 1.80, F37 1.88", "F37": "Al30 1.85, Al2 1.88", "Al20": "F40 1.66, O81 1.78, O86 1.79, O98 1.84", "Al30": "O83 1.74, O94 1.74, F37 1.85, F41 1.93, F55 2.10"}, "gap_eV": {"r²SCAN+rVV10": 4.68, "HSE06-D3(BJ)": 5.76}, "dipole_e_Å": -0.18}, {"state": "(AlF(CH₃)₂)₂", "formula": "Al₂C₄H₁₂F₂", "bonded_neighbours_Å": {"Al1": "F2 1.83, F12 1.83, C7 1.94, C3 1.94", "Al11": "F12 1.83, F2 1.83, C17 1.94, C13 1.94"}, "bader_charges_e": {"Al1": 2.46, "Al11": 2.46, "F12": -0.92, "C17": -0.75}}, {"state": "Al(CH₃)₃", "formula": "AlC₃H₉", "bonded_neighbours_Å": {"Al1": "C2 1.95, C10 1.95, C6 1.95"}, "bader_charges_e": {"Al1": 2.35, "C10": -0.75}}]}, "run_times": ["r²SCAN+rVV10 relaxation in our DFT code, with the learned potential PET-MAD choosing the steps, 31 runs (104 to 114 atoms): 40 to 289 s each on 16 vCPUs (AMD EPYC, AMD EPYC 9755, Intel Xeon, Intel Xeon 6975P-C).", "r²SCAN+rVV10 single point in our DFT code, with a search for lower electronic states, 31 runs (104 to 114 atoms): 45 to 314 s each on 16 vCPUs (AMD EPYC, AMD EPYC 9755, Intel Xeon).", "search for low forms with the learned potential PET-MAD and D3(BJ), 12 runs (104 to 114 atoms): 757 to 4,035 s each on 16 vCPUs (AMD EPYC, Intel Xeon).", "search for low forms with the learned potential PET-MAD and D3(BJ) (108 atoms): 3,454 s on 32 vCPUs (AMD EPYC).", "rev-vdW-DF2 single point in our DFT code, with a search for lower electronic states, 5 runs (104 to 114 atoms): 66 to 92 s each on 16 vCPUs (AMD EPYC 9755).", "RPBE single point in our DFT code, with a search for lower electronic states, 5 runs (104 to 114 atoms): 40 to 66 s each on 16 vCPUs (AMD EPYC 9755).", "HSE06-D3(BJ) single point in our DFT code, with a search for lower electronic states, 5 runs (104 to 114 atoms): 12 to 22 s each on one H100.", "ωB97M-V single point in our DFT code, with a search for lower electronic states, 5 runs (104 to 114 atoms): 28 to 35 s each on one H100.", "search for a molecule's low forms with the learned potential OrbMol-v2, 6 runs (2 to 19 atoms): 12 to 127 s each on 8 vCPUs (AMD EPYC).", "r²SCAN+rVV10 relaxation of a molecule in our DFT code, with the learned potential OrbMol-v2 choosing the steps, 6 runs (2 to 20 atoms): 12 to 58 s each on 16 vCPUs (AMD EPYC, Intel Xeon).", "r²SCAN+rVV10 single point of a molecule in our DFT code, with a search for lower electronic states, 5 runs (2 to 13 atoms): 29 to 50 s each on 8 vCPUs (AMD EPYC).", "rev-vdW-DF2 single point of a molecule in our DFT code, with a search for lower electronic states, 6 runs (2 to 20 atoms): 18 to 57 s each on 8 vCPUs (AMD EPYC).", "RPBE single point of a molecule in our DFT code, with a search for lower electronic states, 6 runs (2 to 20 atoms): 9 to 34 s each on 8 vCPUs (AMD EPYC).", "HSE06-D3(BJ) single point of a molecule in our DFT code, with a search for lower electronic states, 5 runs (2 to 13 atoms): 19 to 41 s each on 8 vCPUs (AMD EPYC).", "ωB97M-V single point of a molecule in our DFT code, with a search for lower electronic states, 3 runs (2 to 5 atoms): 63 to 72 s each on 8 vCPUs (AMD EPYC).", "a run of our DFT code that needed more memory, 3 runs (10 to 20 atoms): 31 to 67 s each on 8 vCPUs (AMD EPYC).", "ωB97M-V single point of a molecule in our DFT code, with a search for lower electronic states, 2 runs (10 to 13 atoms): 19 s each on one H200.", "r²SCAN+rVV10 single point of a molecule in our DFT code, with a search for lower electronic states (20 atoms): 70 s on 16 vCPUs (Intel Xeon).", "HSE06-D3(BJ) single point of a molecule in our DFT code, with a search for lower electronic states (20 atoms): 10 s on one H100.", "ωB97M-V single point of a molecule in our DFT code, with a search for lower electronic states (20 atoms): 19 s on one H100."]}